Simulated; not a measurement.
{"formula": "NbN", "space_group": "Fm-3m", "property": "the elastic constants, and the bulk, shear and Young's moduli", "method": {"name": "small strains, starting from the crystal as relaxed in optB86b-vdW", "program": "VASP 6.6.1", "run_in": "optB86b-vdW", "as_run": ["VASP strained the relaxed crystal, in optB86b-vdW."], "in_general": "The cell is strained slightly along each independent direction, its atoms are relaxed, and the elastic constants are read from the stresses, in the ground state's own method and magnetic order. The moduli are Hill's means for a dense polycrystal at 0 K. They say how a perfect crystal gives at first, and nothing of when it yields or breaks. Our DFT code, VASP or ABINIT gives the forces and stresses, and our own scripts fit the constants to them. Outside our DFT code they also relax the atoms, and they correct VASP's stress for its cutoff."}, "notes": ["VASP strained the relaxed crystal, in optB86b-vdW."], "caution": "Some of these results are doubtful; see the notes after them.", "values": {"bulk_modulus_in_GPa": 322, "shear_modulus_in_GPa": 133, "Young's_modulus_in_GPa": 350}, "structure": {"cell": {"a": 4.405}, "sites": [["Nb", "4a", 0, 0, 0], ["N", "4b", 0.5, 0.5, 0.5]], "relaxed_in": "optB86b-vdW", "starting_structure": "a measured one from the Crystallography Open Database"}, "notes_on_the_results": {"notes": ["Elastic constants in GPa (atoms relaxed under strains of about 2%): C₁₁ = 710, C₁₂ = 128, C₄₄ = 73.6.", "A polycrystal, by Hill's mean: bulk modulus 322 GPa, shear modulus 133 GPa, Young's modulus 350 GPa, Poisson's ratio 0.32. The crystal is so anisotropic that the mean is only a rough guide, since Reuss's and Voigt's bounds put the shear modulus between 105 and 161 GPa."]}, "run_times": {"this_calculation": ["The learned potential PET-OMat, finite-difference Hessian to precondition DFT's relaxation, 2 runs (2 atoms): 1 s each on 4 vCPUs (AMD EPYC).", "VASP, optB86b-vdW relaxation in a fixed cell for the elastic constants, 2 runs (2 atoms, 26×26×26 k-mesh, 1 step): 81 s to 2.2 min each on 16 vCPUs (AMD EPYC).", "Together these used 56 vCPU-minutes."]}}